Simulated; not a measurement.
{"formula": "Ti2Pd9Sb", "space_group": "P4/mmm", "property": "relaxed structure and formation energy", "method": {"name": "r²SCAN", "program": "dft", "known_error": "On alloys and other crystals with few anions or none in our tests, it missed measured formation enthalpies by 0.05 eV per atom and volumes by 1.5% on average. Its competing phases and elements may have used any of our builds. Put on one zero, their energies agreed within 0.13 meV per atom in nine of ten, but about one magnetic run in fifty ended in another state."}, "notes": ["A learned potential took the relaxation's first steps, and DFT finished it. No distortion of lower symmetry was looked for, except any that an order of spins or orbitals brings, so the crystal may be unstable against one.", "The values with spin–orbit coupling rest on a further run, with no atom moved. All the others leave it out.", "The hull is built from a list of measured and predicted phases of these elements, in the same method. Most of those were relaxed by a learned potential and then loosely by DFT, which in a few left the potential's cell as it was.", "In our tests the cohesive energies of 22 transition metals missed by 0.4 eV per atom on average, and a compound carries its elements' errors in proportion.", "The states at the Fermi level are averaged over about 0.1 eV.", "A label such as Pd1 counts that element's sites, in the structure's order.", "The formation energy is relative to ω-Ti (lower in r²SCAN than its usual form), fcc Pd (ferromagnetic in r²SCAN, unlike the real metal; the moments lower that metal by about 10 meV per Pd atom) and rhombohedral Sb.", "Our list of phases has no other structure of this formula, so none was compared."], "structure": {"cell": {"a": 3.933, "c": 11.836}, "sites": [["Ti", "2g", 0, 0, 0.3368], ["Pd", "1c", 0.5, 0.5, 0], ["Pd", "2e", 0, 0.5, 0.5], ["Pd", "2h", 0.5, 0.5, 0.3379], ["Pd", "4i", 0, 0.5, 0.1776], ["Sb", "1a", 0, 0, 0]], "relaxed_in": "r²SCAN", "before_relaxation": {"source": "a calculated one from the Alexandria database", "space_group": "P4/mmm", "cell": {"a": 3.967, "c": 11.938}, "sites": [["Ti", "2g", 0, 0, 0.337], ["Pd", "1c", 0.5, 0.5, 0], ["Pd", "2e", 0, 0.5, 0.5], ["Pd", "2h", 0.5, 0.5, 0.3377], ["Pd", "4i", 0, 0.5, 0.1774], ["Sb", "1a", 0, 0, 0]]}}, "values": {"formation_energy_eV_per_atom": -0.56, "energy_above_hull_meV_per_atom": 22, "cohesive_energy_eV_per_atom": 4.63, "band_gap_eV": 0.0, "states_at_fermi_level_per_eV_per_atom": 0.4, "unenhanced_sommerfeld_coefficient_mJ_per_K2_per_mol_of_atoms": 0.94, "density_g_per_cm3": 10.66, "volume_Å3_per_atom": 15.26, "magnetic_order": "none", "formation_energy_with_spin_orbit_eV_per_atom": -0.557, "band_gap_with_spin_orbit_eV": 0.0, "states_at_fermi_level_with_spin_orbit_per_eV_per_atom": 0.4, "dimensions_of_bonding": 3, "is_polar": false, "nearest_neighbours_Å": {"Ti–Pd": 2.72, "Pd–Pd": 2.73, "Pd–Sb": 2.78}, "neighbours": {"Ti": "12 Pd (4 at 2.72, 4 at 2.76 and 4 at 2.78 Å) [cuboctahedron]", "Pd1": "4 Sb at 2.78 Å and 8 Pd at 2.88 Å [cuboctahedron]", "Pd2": "8 Pd (4 at 2.75 and 4 at 2.78 Å) and 4 Ti at 2.76 Å [cuboctahedron]", "Pd3": "8 Pd (4 at 2.73 and 4 at 2.75 Å) and 4 Ti at 2.78 Å [cuboctahedron]", "Pd4": "2 Ti at 2.72 Å, 8 Pd (2 at 2.73, 4 at 2.78 and 2 at 2.88 Å) and 2 Sb at 2.88 Å [cuboctahedron]", "Sb": "12 Pd (4 at 2.78 and 8 at 2.88 Å) [cuboctahedron]"}, "shortest_distances_of_other_pairs_Å": {"Ti–Ti": 3.86, "Sb–Sb": 3.93, "Ti–Sb": 3.99}, "lowest_mixture_of_other_formulas": [{"formula": "TiPd3", "space_group": "P6_3/mmc", "share_of_atoms": 0.643, "formation_energy_eV_per_atom": -0.658, "structure_is_from": "the Materials Project"}, {"formula": "Pd20Sb7", "space_group": "R-3", "share_of_atoms": 0.321, "formation_energy_eV_per_atom": -0.439, "structure_is_from": "the Materials Project"}, {"formula": "TiPd5", "space_group": "Cmmm", "share_of_atoms": 0.036, "formation_energy_eV_per_atom": -0.491, "structure_is_by_analogy": true}], "energy_above_that_mixture_meV_per_atom": 22}, "notes_on_the_results": {"notes": ["The relaxed crystal is itself among the listed phases, one from Alexandria.", "No lower state came from starting with parallel or opposed spins."]}, "run_times": {"relaxation_and_ground_state": ["The learned potential PET-MAD, first guess at the structure, which DFT may not use (12 atoms): 9 s on 4 vCPUs (Intel Xeon).", "r²SCAN single point, 9 runs (12 atoms): from 6 s (200 k-points, light settings) to 78 s (486 k-points) on 4 vCPUs, summing to 2.8 min.", "r²SCAN single point, 4 runs (spin-polarised, light settings): from 8 s (24 atoms, 100 k-points) to 20 s (12 atoms, 243 k-points) on 16 vCPUs, summing to 60 s.", "r²SCAN single point (24 atoms, 128 k-points, spin-polarised, light settings): 3 s on one H100 GPU.", "r²SCAN relaxation (12 atoms, 196 k-points, 6 steps): 17 s on 4 vCPUs (AMD EPYC 9R45).", "r²SCAN single point with band energies (12 atoms, 256 k-points, bands at 126 k-points): 23 s on 4 vCPUs (Intel Xeon 6975P-C).", "r²SCAN single point with density of states (12 atoms, 128 k-points, 1,024-point k-mesh for the density of states): 14 s on 4 vCPUs (AMD EPYC).", "r²SCAN+SOC single point with density of states (12 atoms, 128 k-points, 1,024-point k-mesh for the density of states): 34 s on 16 vCPUs (AMD EPYC).", "Together these used 40 vCPU-minutes and 3 s of an H100."]}}